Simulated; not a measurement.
{"material": "amorphous Al₂O₃", "defect": "Gd in place of Al", "method": "These results are calculated by density functional theory, in the hybrid HSE06 unless a key names another functional. The film is modelled by 6 periodic cells, with no surface, which were chosen from 8 for a low energy and a wide gap. First the learned potential PET-MAD-S 1.6 quenched them from the melt at about 60 K/ps, with springs to keep hot anions from pairing. r²SCAN then aged each by keeping whichever of over 100 local disturbances lowered it, and r²SCAN+rVV10 relaxed it to zero stress. Plain r²SCAN then relaxed its atoms once more. Each site is a random Al atom of a cell. The film only relaxes about the defect, and isn't melted or annealed with it, so an impurity that was there during growth may be bonded otherwise. Our plane-wave PAW DFT code relaxed each charge at fixed volume and spin, first in r²SCAN (500 eV) from distorted starts and from the neighbouring charges' structures, and then in HSE06 (450 eV) from the best of those, at the k-point (¼, ¼, ¼), with Γ too for the band edges. Spin–orbit coupling and zero-point motion are left out. Charged cells have Kumagai and Oba's correction, and vertical levels that of Gake et al., both in our own code, with the film's dielectric constants from perturbation theory in r²SCAN, at Γ in one to three of its cells.", "known_error": "In our tests, mostly on vacancies, H and main-group guests in oxides and nitrides, a site's thermodynamic level in HSE06 moved by 0.05 eV in VASP at the same structures (root mean square), by 0.2 in a cell four times as large, and by 0.2 with 60% more starts, which moved a mean of six sites by 0.1. Most hardly moved, and a few by 1 eV or more. Those starts moved HSE06's vertical levels by 0.4 eV, and formation energies in both HSE06 and r²SCAN by 0.2, apart from two sites in Si₃N₄. Where we compared them, HSE06's gaps of such cells lay from about 1.5 eV under measured ones (SiO₂ and AlN) to about 1 over (Nb₂O₅), so whether a level near an edge is in a real film's gap isn't settled.", "check_against_measurements": "In HSE06, eleven vertical levels in amorphous oxides were 0.9 eV from measured absorption, photoemission and detrapping energies (root mean square), which misses our bar of 0.6, though an absorption also has the attraction that these leave out. The error in a change was 1.2 eV, against 2.1 for predicting none. HSE06's thermodynamic levels in two silicate glasses failed against redox potentials in melts: under 80% of pairs were in order, and changes were worse than predicting none. A melt compensates each charge and these cells don't, and the errors follow the defect's charge, by about 1 eV for each unit.", "warnings": ["Where a relaxed state has an unpaired hole on the film's anions, its spin was only tried parallel to the 4f shell's."], "definitions": "A level is the Fermi level at which two relaxed charges are equal in energy, whatever barrier lies between them. A vertical level keeps the atoms of its first charge, and has no attraction between electron and hole. Each method's edges are its own highest filled and lowest empty levels of the same cell with nothing added. They can be tail states, and they and the film's own traps can lie on the miscoordinated atoms that a fast quench leaves. U is the level at which a charge gains an electron less that at which it loses one. It is given only at sites where every carrier is on or beside the defect, and the spin on the Gd changes in both steps with no bond between anions made or broken, so its mean needn't be the difference of the mean levels. A carrier counts as spread if under about half of it lies in a sphere of 15 atoms' volume. So small a cell can't hold a shallow, hydrogen-like state. A state with no unpaired electron is spin-restricted. Each method has its own state of each charge, which is the lowest that it found, except that one with a spread carrier has to be 0.7 eV lower to count, and one with a carrier trapped elsewhere 0.5 eV. Charges that weren't tried can be lower, as the film itself can trap further carriers. A bond is any contact within 0.45 Å of the covalent radii's sum that no third atom bridges at over 80°. Formation energies have the Fermi level at the method's own valence edge, and exchange atoms with hcp Gd and fcc Al. They leave out what the glass itself gained, where undoing the defect shows a gain. If the Gd held all the change, its formal valence would be the charge plus 3. An atom's spin or share is that in its Voronoi cell.", "charges_tried": ["+1", "0", "−1"], "site": "5 of 6", "place_angstrom": [9.18, 9.46, 0.87], "bonds_of_the_Al_that_was_there_in_r2scan": "O at 1.74, O at 1.75, O at 1.76, O at 1.82 Å", "the_host_cells_atoms_by_number_of_bonds_in_r2scan": {"Al": {"4": 24, "5": 18, "6": 2}, "O": {"2": 4, "3": 58, "4": 4}}, "structure_before_relaxing_made_from_the_r2scan_host": {"lattice_angstrom": [[10.76, 0.053, -0.124], [0.053, 10.451, 0.085], [-0.123, 0.085, 10.452]], "positions_angstrom": {"Al1": [5.57, 2.21, 2.63], "Al2": [6.56, 7.58, 10.44], "Al3": [8.26, 2.24, 7.97], "Al4": [1.29, 0.27, 4.81], "Al5": [3.82, 8.8, 1.04], "Al6": [1.55, 2.89, 6.32], "Al7": [4.74, 8.93, 8.48], "Al8": [1.46, 7.59, 5.53], "Al9": [5.71, 5.03, 8.74], "Al10": [4.79, 2.95, 6.31], "Al11": [0.52, 2.79, 3.82], "Al12": [7.01, 4.79, 1.19], "Al13": [9.42, 7.19, 7.05], "Al14": [5.37, 8.27, 4.06], "Al15": [2.75, 3.85, 2.06], "Al16": [10.48, 10.25, 8.64], "Al17": [10.44, 5.08, 5.86], "Al18": [2.83, 6.94, 2.74], "Al19": [4.54, 10.47, 5.92], "Al20": [7.46, 10.22, 8.78], "Al21": [10.41, 4.63, 1.31], "Al22": [8.62, 9.51, 6.16], "Al23": [3.4, 6.16, 10.21], "Al24": [3.14, 4.82, 4.74], "Al25": [3.12, 3.59, 9.37], "Al26": [5.78, 2.25, 10.0], "Al27": [2.93, 1.21, 8.31], "Al28": [8.92, 5.18, 9.27], "Al29": [6.13, 7.31, 6.44], "Al30": [8.54, 0.95, 3.16], "Al31": [6.01, 5.14, 3.85], "Al32": [3.06, 6.56, 7.48], "Al33": [6.32, 10.14, 1.97], "Al34": [1.05, 0.19, 1.58], "Al35": [1.97, 8.87, 8.66], "Al36": [7.49, 4.44, 6.65], "Al37": [0.41, 7.01, 9.93], "Al38": [7.26, 1.35, 5.45], "Al39": [3.32, 0.72, 3.01], "Al40": [8.61, 3.69, 3.66], "Al41": [7.81, 7.52, 2.64], "Al42": [0.09, 2.44, 9.64], "Al43": [0.0, 8.19, 3.4], "O44": [5.49, 1.46, 5.67], "O45": [1.37, 1.04, 3.14], "O46": [6.76, 8.82, 3.2], "O47": [6.01, 1.39, 1.1], "O48": [0.59, 1.65, 5.54], "O49": [2.71, 6.13, 5.79], "O50": [1.42, 7.17, 3.69], "O51": [3.29, 5.27, 3.04], "O52": [8.05, 2.66, 6.27], "O53": [7.42, 4.56, 4.71], "O54": [8.45, 0.11, 4.7], "O55": [7.04, 1.45, 9.08], "O56": [8.14, 3.91, 8.41], "O57": [0.55, 8.76, 9.71], "O58": [2.18, 8.19, 7.05], "O59": [5.66, 6.67, 4.78], "O60": [8.12, 8.06, 0.96], "O61": [2.06, 6.72, 9.09], "O62": [5.58, 8.93, 0.88], "O63": [3.78, 5.03, 8.49], "O64": [10.69, 9.37, 1.88], "O65": [9.83, 6.63, 8.74], "O66": [9.94, 9.14, 7.24], "O67": [5.09, 0.41, 3.1], "O68": [5.96, 3.98, 10.24], "O69": [1.73, 2.61, 9.02], "O70": [7.2, 2.04, 3.66], "O71": [0.63, 9.15, 4.82], "O72": [3.06, 0.19, 4.79], "O73": [4.6, 7.49, 7.51], "O74": [3.69, 2.42, 2.53], "O75": [8.96, 9.92, 9.63], "O76": [0.31, 1.04, 0.32], "O77": [3.44, 9.02, 9.66], "O78": [9.87, 1.58, 8.32], "O79": [6.56, 5.89, 7.41], "O80": [1.49, 0.12, 8.21], "O81": [6.68, 6.2, 2.35], "O82": [2.82, 10.17, 1.64], "O83": [3.09, 4.43, 0.42], "O84": [3.17, 2.38, 6.88], "O85": [5.46, 9.03, 5.64], "O86": [3.96, 8.22, 3.06], "O87": [7.87, 7.94, 6.38], "O88": [8.11, 0.08, 1.75], "O89": [8.69, 4.37, 1.95], "O90": [10.12, 4.03, 10.1], "O91": [0.2, 6.18, 1.0], "O92": [7.58, 5.92, 10.23], "O93": [5.14, 6.53, 10.01], "O94": [4.21, 10.43, 7.67], "O95": [2.98, 7.2, 1.03], "O96": [8.94, 5.47, 6.64], "O97": [10.19, 4.22, 4.36], "O98": [4.72, 4.14, 5.0], "O99": [0.75, 4.2, 7.04], "O100": [7.59, 0.22, 7.0], "O101": [0.03, 6.78, 6.06], "O102": [9.26, 7.51, 3.5], "O103": [5.93, 3.94, 2.46], "O104": [5.82, 3.59, 7.51], "O105": [4.11, 2.1, 9.4], "O106": [0.99, 3.67, 2.22], "O107": [6.44, 8.82, 8.99], "O108": [2.01, 3.51, 4.68], "O109": [9.7, 2.19, 3.15], "Gd110": [9.18, 9.46, 0.87]}}, "gap_in_hse06_ev": 5.31, "gap_in_r2scan_ev": 4.22, "levels": [{"charges": "+1/0", "above_valence_edge_in_hse06_ev": 1.02, "below_conduction_edge_in_hse06_ev": 4.29, "above_valence_edge_in_r2scan_ev": 0.23, "notes_on_hse06": ["Here a carrier lies mainly on the film's atoms beyond the defect's first neighbours at charge +1, in a trap that the film has anyway or that the defect made."]}, {"charges": "0/−1", "above_valence_edge_in_hse06_ev": 5.28, "below_conduction_edge_in_hse06_ev": 0.03, "above_valence_edge_in_r2scan_ev": 4.41, "notes_on_hse06": ["Here a carrier lies mainly on the film's atoms beyond the defect's first neighbours at charge −1, in a trap that the film has anyway or that the defect made."]}], "states_in_hse06": [{"charge": "+1", "unpaired_electrons": 8, "carriers": "some trapped elsewhere in the film", "lowest_of_the_charges_tried_at_fermi_levels": "below 1.02 eV", "formation_energy_in_r2scan_ev": -0.43, "correction_included_in_hse06_ev": 0.46, "bonds_of_the_added_Gd": "O at 2.14, O at 2.20, O at 2.21, O at 2.26, O at 2.45, O at 2.58, O at 2.86 Å", "atoms_with_most_spin": [{"atom": "Gd110", "spin": 6.97}, {"atom": "O92", "spin": 0.84, "from_the_added_atom_angstrom": 4.0, "bonds": "Al at 1.90, Al at 1.93 Å"}], "other_minima": [{"uncorrected_energy_over_this_in_hse06_ev": 0.44, "unpaired_electrons": 8}, {"uncorrected_energy_over_this_in_hse06_ev": 0.46, "unpaired_electrons": 8}], "unpaired_electrons_tried_in_either_method": [8], "starts": {"HSE06": 4, "r²SCAN": 9}, "largest_force_ev_per_angstrom": 0.026, "relaxed_positions_of_atoms_that_moved_over_0.15_angstrom": {"Al2": [6.17, 7.91, 10.4], "Al5": [3.72, 8.91, 1.04], "Al7": [4.57, 8.96, 8.31], "Al16": [10.39, 10.25, 8.39], "Al20": [7.33, 10.23, 8.65], "Al28": [9.14, 5.06, 8.91], "Al34": [1.19, 0.34, 1.62], "Al43": [0.15, 8.24, 3.5], "O45": [1.46, 1.17, 3.17], "O58": [2.11, 8.09, 7.16], "O60": [7.81, 7.76, 0.74], "O62": [5.46, 9.09, 0.88], "O64": [11.32, 9.34, 2.07], "O66": [9.94, 9.1, 7.05], "O71": [0.74, 9.14, 4.93], "O75": [8.86, 9.84, 9.26], "O82": [2.97, 10.41, 1.56], "O90": [10.24, 4.03, 9.99], "O92": [7.82, 5.6, 10.17], "O94": [4.1, 10.47, 7.56], "O96": [9.0, 5.37, 6.9], "O101": [-0.08, 6.74, 5.95], "O102": [9.32, 7.84, 3.01], "O107": [6.22, 8.92, 8.9], "Gd110": [9.57, 9.07, 0.75]}}, {"charge": "0", "unpaired_electrons": 7, "carriers": "on or beside the defect", "lowest_of_the_charges_tried_at_fermi_levels": "above 1.02 eV and below 5.28 eV", "formation_energy_in_r2scan_ev": -0.2, "bonds_of_the_added_Gd": "O at 2.12, O at 2.14, O at 2.21, O at 2.23, O at 2.47, O at 2.73, O at 2.74 Å", "atoms_with_most_spin": [{"atom": "Gd110", "spin": 6.97}], "unpaired_electrons_tried_in_either_method": [7], "starts": {"HSE06": 1, "r²SCAN": 10}, "largest_force_ev_per_angstrom": 0.011, "relaxed_positions_of_atoms_that_moved_over_0.15_angstrom": {"Al2": [6.38, 7.67, 10.4], "Al16": [10.39, 10.25, 8.34], "Al20": [7.34, 10.23, 8.65], "Al22": [8.51, 9.47, 6.06], "Al34": [1.26, 0.33, 1.63], "Al37": [0.41, 6.9, 9.82], "Al39": [3.46, 0.79, 3.04], "Al43": [0.2, 8.24, 3.52], "O45": [1.5, 1.16, 3.18], "O50": [1.47, 7.06, 3.8], "O58": [2.15, 8.1, 7.17], "O60": [7.9, 7.98, 0.88], "O64": [11.39, 9.32, 2.08], "O66": [9.93, 9.1, 7.02], "O71": [0.82, 9.14, 4.94], "O75": [8.89, 9.88, 9.25], "O82": [3.03, 10.39, 1.58], "O91": [0.07, 6.19, 0.91], "O100": [7.46, 0.16, 6.88], "O102": [9.37, 7.84, 3.13], "Gd110": [9.62, 9.2, 0.76]}}, {"charge": "−1", "unpaired_electrons": 8, "carriers": "some trapped elsewhere in the film", "lowest_of_the_charges_tried_at_fermi_levels": "above 5.28 eV", "formation_energy_in_r2scan_ev": 4.22, "correction_included_in_hse06_ev": -0.07, "bonds_of_the_added_Gd": "O at 2.16, O at 2.19, O at 2.23, O at 2.31, O at 2.55, O at 2.56, O at 2.66 Å", "atoms_with_most_spin": [{"atom": "Gd110", "spin": 7.1}, {"atom": "Al30", "spin": 0.31, "from_the_added_atom_angstrom": 3.1, "bonds": "O at 1.72, O at 1.73, O at 1.78, O at 2.00 Å"}], "unpaired_electrons_tried_in_either_method": [8], "starts": {"HSE06": 2, "r²SCAN": 11}, "largest_force_ev_per_angstrom": 0.019, "relaxed_positions_of_atoms_that_moved_over_0.15_angstrom": {"Al2": [6.24, 7.88, 10.43], "Al5": [3.7, 8.89, 1.04], "Al7": [4.58, 8.99, 8.34], "Al9": [5.96, 5.06, 8.88], "Al16": [10.38, 10.2, 8.41], "Al30": [8.77, 0.79, 3.08], "Al34": [1.22, 0.23, 1.66], "Al37": [0.4, 6.89, 9.83], "Al39": [3.42, 0.83, 3.04], "Al43": [0.22, 8.28, 3.45], "O50": [1.41, 7.02, 3.81], "O56": [8.23, 3.86, 8.3], "O57": [0.42, 8.68, 9.61], "O60": [7.86, 7.92, 0.79], "O62": [5.44, 9.03, 0.93], "O64": [11.67, 9.04, 1.88], "O66": [9.93, 9.1, 7.05], "O71": [0.84, 9.13, 4.9], "O75": [8.87, 9.83, 9.31], "O76": [0.27, 0.88, 0.38], "O82": [3.03, 10.45, 1.56], "O91": [0.1, 6.12, 0.89], "O92": [7.55, 5.62, 10.11], "O94": [4.11, 10.48, 7.57], "O102": [9.38, 7.86, 3.0], "O107": [6.23, 8.97, 8.96], "Gd110": [9.61, 9.24, 0.86]}}]}